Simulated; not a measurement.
{"formula": "Nb2CrFe3", "space_group": "R-3m", "property": "magnetic ground state among collinear orders", "method": {"name": "r²SCAN", "program": "dft", "known_error": "On metals of V to Ni other than oxides and halides in our tests, it told rightly whether a magnet has a net moment or is an antiferromagnet in 82 of 96, made strong magnets' net moments 14% too large on average, and gave moments to 13 of 22 that have no magnetic order. Its competing phases and elements may have used any of our builds. Put on one zero, their energies agreed within 0.13 meV per atom in nine of ten, but about one magnetic run in fifty ended in another state."}, "notes": ["The moments are spins alone, and a site's is that within a sphere whose radius is about 0.4 of its atom's shortest bond.", "r²SCAN puts the magnetic metals Cr, Fe and Co too low in energy beside many of their compounds, so one that has been made can seem unstable, most of all where that element is among its competing phases.", "Plain r²SCAN's moments in the antiferromagnetic metals that we tested were about right where the measured ones are large, but 1 to 2 μB too high where those are about 2 μB or less. Plain r²SCAN also gives moments, small or large, to many metals that have no magnetic order."], "caution": "Some of these results are doubtful; see the notes after them.", "values": {"magnetic_order": "antiferromagnetic", "kind_of_order_is_decided_in_this_method": true, "net_moment_μB_per_formula_unit": 0.0, "site_moments_μB": {"Nb": [0.13, -0.13, 0.03, -0.03], "Cr": [0.91, -0.91], "Fe": [2.39, -2.39]}, "list_of_orders": [{"order": "the ground state's order (spins opposed in half of the Cr–Fe pairs at 2.45 Å, none of the Fe–Fe pairs at 2.45 Å and half at 4.24 Å)", "energy_meV_per_magnetic_atom": -45}, {"order": "Cr opposed to Fe (spins opposed in all of the Cr–Fe pairs at 2.45 Å, none of the Fe–Fe pairs at 2.45 Å and none at 4.24 Å) (1.8 μB on Cr)", "energy_meV_per_magnetic_atom": 0}, {"order": "spins opposed in 1/3 of the Cr–Fe pairs at 2.45 Å, 1/3 of the Fe–Fe pairs at 2.45 Å and 2/3 at 4.24 Å", "energy_meV_per_magnetic_atom": 70}]}, "structure": {"cell": {"a": 4.863, "c": 11.941}, "sites": [["Nb", "6c", 0, 0, 0.3733], ["Cr", "3a", 0, 0, 0], ["Fe", "9d", 0.5, 0, 0.5]], "relaxed_in": "r²SCAN", "starting_structure": "a calculated one from the Alexandria database"}, "ground_state": {"method": "r²SCAN", "program": "dft", "energy_above_hull_meV_per_atom": 46}, "notes_on_the_results": {"notes": ["By their coarse meshes of k-points, the list's energies can be several meV off.", "Spins are opposed in half of the Cr–Fe pairs at 2.44 Å. The spins form (001) layers 2.0 Å apart, two up and two down.", "This is the lowest state found from 15 collinear starts. The list's distances and energies, per Cr or Fe atom, are from rougher runs with fewer k-points, on the structure relaxed from parallel spins. With the two compared states relaxed and with the full k-points, this state lies 51 meV per Cr or Fe atom below the state that parallel spins led to. Some spins of a parallel start turned over by themselves, so there is no relaxed parallel state to compare with. The list leaves out further states, from +113 up.", "In its magnetic order, a distortion shifts atoms by up to 0.03 Å, which is averaged out in the structure that is given."]}}